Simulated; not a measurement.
{"formula": "Bi3SnO7", "space_group": "C222_1", "property": "lattice thermal conductivity", "of": {"temperature_K": 300}, "method": {"name": "harmonic phonons by finite displacements in r²SCAN", "program": "Our DFT code for the forces and phonopy 4.13 for the interpolation, with our own scripts for the force constants and sums", "known_error": "In our tests of r²SCAN, 11 of 136 crystals with a measured structure had an imaginary mode, and in 7 crystals whose lowest mode was at 20i to 73i cm⁻¹, VASP's lay within 9 cm⁻¹ of it."}, "notes": ["The vibrations are calculated without spin–orbit coupling, which can shift them with such heavy atoms.", "The remaining notes are on the crystal's structure and ground state.", "r²SCAN can choose the wrong magnetic order, or give one to a crystal that really has none."], "caution": "Some of these results are doubtful; see the notes after them.", "structure": {"cell": {"a": 7.804, "b": 10.764, "c": 7.667}, "sites": [["Bi", "4a", 0.0431, 0, 0], ["Bi", "8c", 0.2349, 0.2626, 0.7617], ["Sn", "4a", 0.5036, 0, 0], ["O", "4b", 0, 0.1378, 0.25], ["O", "4b", 0, 0.5693, 0.25], ["O", "4b", 0, 0.8548, 0.25], ["O", "8c", 0.1804, 0.3633, 0.0435], ["O", "8c", 0.2105, 0.3835, 0.4583]], "relaxed_in": "r²SCAN", "starting_structure": "a calculated one from the Alexandria database"}, "values": {"conductivity_W_per_m_K": null}, "ground_state": {"method": "r²SCAN", "program": "our DFT code", "energy_above_hull_meV_per_atom": 67, "magnetic_order": "antiferromagnetic"}, "notes_on_the_results": {"notes": ["No conductivity was calculated, since the Boltzmann equation needs every phonon to be real.", "With so small a gap the electrons are smeared by 0.15 eV, as a metal's are, which can put some of them across it.", "There are imaginary modes at 6 of the 6 wavevectors that were calculated. The lowest calculated mode is 226i cm⁻¹ at Γ. It has 98% of its kinetic energy on O. O moves furthest. So the crystal would distort at 0 K, unless zero-point motion prevents it. Heat can make such a structure stable, which harmonic phonons can't show.", "The remaining notes are on the crystal's structure and ground state.", "The ground state's band edges weren't searched for again with spin–orbit coupling, so its gap with that may be too wide.", "In r²SCAN, a gap as narrow as this crystal's is often half the real one, or less.", "By the formula's charges, its Bi has a partly filled s shell, so in the real crystal those ions may split into two valences, and have no moments. In our tests the lowest forms of BaBiO₃, SrBiO₃ and BiO₂ had two Bi sites and no moments."]}, "run_times": {"this_property": ["Our DFT code, r²SCAN single point, 158 runs (spin-polarised): from 76 s (44 atoms, 64 k-points) to 4.8 min (88 atoms, 32 k-points) on 16 vCPUs (AMD EPYC), summing to 7.5 h.", "phonopy, phonon spectrum and thermal properties from given force constants (22 atoms): 2 s on 4 vCPUs (Intel Xeon).", "phonopy, phonon density of states from given force constants (22 atoms): 2 s on 4 vCPUs (Intel Xeon).", "Together these used 120 vCPU-hours."]}}